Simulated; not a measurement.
{"material": "amorphous Ti₀.₆Er₀.₄O₁.₈ on GaN", "family": "amorphous insulators on GaN and silicon carbide", "design": {"channel": "GaN", "host": "Ti", "guest": "Er", "share": 0.4, "nitrogen": 0}, "what": "band alignment of amorphous Ti₀.₆Er₀.₄O₁.₈ on GaN(0001)", "method": "The line-up is the mean of 10 stacks in r²SCAN, and the insulator's edges are the median of 6 vibrating cells in dielectric-dependent PBE0. All were quenched with the learned potential PET-MAD. The channel's edges are HSE06's, with spin–orbit coupling. The code is our DFT code, but for the channel's lattice and spin–orbit shift and the permittivity, which are VASP's. The interfaces are abrupt, with no interlayer. A stack has a gap if r²SCAN gives it over 0.3 eV at its one k-point. The others are averaged in, and the barriers are unsound if they are the majority. The optical permittivity is from r²SCAN in VASP.", "check_against_measurements": {"summary": "Barriers for holes were compared with 18 photoemission values from three groups, mostly of simple oxides on GaN. A change of insulator within one group's values was 0.63 eV off, against 1.03 eV for predicting no change, but among the metal oxides alone it was hardly better than predicting no change. Barriers for electrons failed the same check (1.6 eV off, no better than no change), and oxynitrides, the interface's own dipole and the other properties are unchecked.", "properties": {"barrier for holes": {"bar": "missed, with an error in a change of 0.63 eV, where 0.5 was allowed and predicting no change gives 1.03", "least_change_taken_as_resolved": "0.65 eV"}}, "failed": {"barrier for electrons": "an error in a change of 1.63 eV, against a bar of 0.50 and 1.60 for predicting no change"}}, "caveats": ["The learned potential treated Er as Y. DFT has Er with its 4f shell in the core, so the edges leave out any 4f levels.", "The hybrid's gaps of these glasses can miss those of real films by about 2 eV either way. Silica's is 9.9 eV against a measured 8.9 (Afanas'ev and Stesmans, 2000), and MgO's barriers on GaN are 2.3 eV for holes and 0.1 for electrons, against a measured 1.2 and 2.8 (Supardan and colleagues, 2019)."], "caution": "Some of these results are doubtful; see the notes after them.", "against_photoemission": "This very pair wasn't compared. In the check's TiO₂ on GaN, the insulator's conduction edge over the channel's valence edge is 0.53 eV above one group's measured value, and the barrier for holes is 0.34 eV above one group's measured value. This design may miss by another amount.", "percent_of_stacks_with_a_gap": 100.0, "channel_gap_ev": 3.154, "values": {"electron_barrier_ev": 0.948, "hole_barrier_ev": 1.017, "insulator_gap_ev": 5.119, "density_g_cm3": 5.672, "optical_permittivity": 4.333}, "standard_errors_of_sampling": {"electron_barrier_ev": 0.108, "hole_barrier_ev": 0.104, "insulator_gap_ev": 0.049, "density_g_cm3": 0.031, "optical_permittivity": 0.04}, "definitions": "The barrier for holes is the channel's valence edge less the insulator's, and that for electrons is the insulator's conduction edge less the channel's. By our own rule, the glass's valence edge passes over one filled level for every 20 anions, which in oxides usually puts it 0.2 to 0.7 eV under the highest, and with nitrogen can put it further. Its conduction edge passes over up to as many empty levels that are spread over fewer than ten atoms.", "notes_on_the_results": {"known_limit": "Against 12 measured cases on GaN and SiC, ten of this method's conduction edges were within about 0.8 eV, as often high as low. MgO's was about 3 eV too low, and that of an oxide of Al and Ti 1.5 eV too high. So a change in the barrier for electrons between insulators was no better than predicting none. Where our DFT code holds a lanthanide's 4f shell in the core, it uses pslibrary's PAW files with an added f projector. That projector was set by agreement with VASP, so a repeat in VASP isn't wholly independent. "}, "run_times": ["r²SCAN and HSE06 on the channel's crystal in our DFT code (4 atoms): 11 s on 16 vCPUs (Intel Xeon).", "melt, quench and vibrations of the glass with PET-MAD, 6 runs (98 atoms): 1,805 to 2,262 s each on 4 vCPUs (AMD EPYC).", "r²SCAN relaxation of the glass in our DFT code, 6 runs (98 atoms): 134 to 390 s each on 16 vCPUs (AMD EPYC).", "levels of the glass in our DFT code, once with HSE06 and twice with dielectric-dependent PBE0, 6 runs (98 atoms): 237 to 1,114 s each on 16 vCPUs (AMD EPYC, Intel Xeon).", "melt and quench of the insulator on the channel with PET-MAD, 10 runs (289 atoms): 1,018 to 2,048 s each on 16 vCPUs (AMD EPYC).", "r²SCAN relaxation of the stack in our DFT code, 10 runs (379 atoms): 440 to 1,015 s each on 16 vCPUs (AMD EPYC, Intel Xeon)."]}